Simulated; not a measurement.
{"formula": "Sr4Ru6O18Cl", "space_group": "I23", "property": "plasma frequency and Fermi velocity", "method": {"name": "r²SCAN", "program": "The DFT code and BoltzTraP2 26.3.1", "known_error": "In our tests on 28 metals, its plasma frequencies missed the measured ones by 13% in the median and were mostly too high, most of all in the magnets Fe and FeSn, at 1.7 and 2.6 times the measured."}, "notes": ["BoltzTraP2 interpolated the bands from 239 irreducible k-points. The sums over the Fermi surface are at 300 K, without spin–orbit coupling, averaged over magnetic domains. The plasma frequency is Drude's, unscreened. All electrons are taken to have one mean free path λ, which isn't calculated. Correlations that make electrons heavier are left out.", "These are the figures of the magnetic order that is given, and can change much with that order.", "The remaining notes are on the crystal's structure and ground state.", "Without a U, r²SCAN can turn an insulating oxide or halide with moments into a metal.", "r²SCAN can give a metal moments that are too large, or that the real one lacks, and can choose the wrong order."], "caution": "Some of these results are doubtful; see the notes after them.", "values": {"plasma_frequency_eV": 0.7, "rms_fermi_velocity_1e5_m_per_s": 1.16, "resistivity_times_mean_free_path_1e-16_ohm_m2": 131, "spin_polarisation_of_current_percent": 53}, "structure": {"cell": {"a": 9.264}, "sites": [["Sr", "8c", 0.1851, 0.1851, 0.1851], ["Ru", "12e", 0.1611, 0.5, 0], ["Cl", "2a", 0, 0, 0], ["O", "12d", 0.367, 0, 0], ["O", "24f", 0.023, 0.2881, 0.6644]], "relaxed_in": "r²SCAN", "starting_structure": "a calculated one from the Materials Project"}, "ground_state": {"method": "r²SCAN", "program": "dft", "energy_above_hull_meV_per_atom": 0, "magnetic_order": "ferrimagnetic", "kind_of_order_is_decided_in_this_method": false}, "notes_on_the_results": {"notes": ["The mean plasma frequency is 0.61 eV for the majority spin and 0.34 eV for the minority spin, which add in squares. In these sums the two spins have 0.11 and 0.08 states per eV and atom, with root-mean-square velocities of 1.33 and 0.88 × 10⁵ m/s. With one relaxation time, the current's spin polarisation is 53%, in favour of the majority spin.", "In this method it has few carriers, whose number rests on a slight overlap of the bands, so these figures are only rough.", "The remaining notes are on the crystal's structure and ground state.", "The magnetic order is undecided, since the lowest states are too close to rank with confidence.", "In its magnetic order, a distortion strains the crystal by up to 0.3% and shifts atoms by up to 0.01 Å, which is averaged out in the structure that is given.", "The ground state leaves out spin–orbit coupling, which is strong on Ru, and can change or remove the moments, and with them the order and any gap."]}, "run_times": {"this_property": ["r²SCAN single point with band energies, 5 runs (29 atoms, 6×6×6 k-mesh, spin-polarised): from 61 s (bands at 40 k-points) to 4.1 min (bands at 320 k-points) on 16 vCPUs (AMD EPYC), summing to 12 min.", "BoltzTraP2, band interpolation and Boltzmann transport, 3 runs (29 atoms, 12 bands): from 4 s (40 irreducible k-points) to 4 s (239 irreducible k-points) on 4 vCPUs (AMD EPYC), summing to 12 s.", "Together these used 3.1 vCPU-hours."]}}